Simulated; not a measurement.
{"formula": "BaO", "space_group": "P6_3/mmc", "property": "band gap", "method": {"name": "HSE06, without phonons or spin–orbit coupling, but for the values that name the coupling", "program": "dft", "known_error": "In our tests on 150 semiconductors to which it gave 1 to 4 eV, HSE06 missed the measured gap by 0.3 eV on average, and was up to about 1 eV too narrow in ionic ones."}, "notes": ["The remaining notes are on the crystal's structure and ground state.", "A crystal with this formula and space group has been made, but this one began from another, predicted structure, and needn't have the same arrangement of atoms."], "values": {"band_gap_eV": 3.49, "gap_type": "indirect, but nearly direct", "valence_top_at": "K", "conduction_bottom_at": "Γ", "least_direct_gap_eV": 3.5, "least_direct_gap_at": "Γ", "band_gap_with_spin_orbit_eV": 3.47}, "measured": ["Measured on BaO (Fm-3m): band gap 4.2 eV (single crystal).", "Measured on BaO (rocksalt, Fm-3m): band gap 4.0 eV.", "Measured on BaO (NaCl type, Fm-3m): smallest direct gap 3.98 eV (single crystal, 2 K, direct gap at X point)."], "structure": {"cell": {"a": 4.519, "c": 5.553}, "sites": [["Ba", "2c", "1/3", "2/3", 0.25], ["O", "2d", "1/3", "2/3", 0.75]], "relaxed_in": "r²SCAN+rVV10", "starting_structure": "a calculated one from the Alexandria database"}, "ground_state": {"method": "r²SCAN+rVV10", "program": "dft", "energy_above_hull_meV_per_atom": 69, "band_gap_eV": 2.39, "magnetic_order": "none"}, "notes_on_the_results": {"notes": ["The gap with spin–orbit coupling is HSE06's, less the 0.02 eV that the coupling takes from the gap in r²SCAN on this structure.", "The remaining notes are on the crystal's structure and ground state.", "The crystal lies 69 meV per atom above another structure of this formula, a measured one (COD 9008599) in space group Fm-3m."]}, "run_times": {"this_property": ["HSE06 single point with band energies (4 atoms, 100 k-points, bands at 3 k-points): 6 s on 16 vCPUs (AMD EPYC).", "r²SCAN single point, 2 runs (4 atoms): 5 s (100 k-points) and 6 s (448 k-points) on 4 vCPUs (AMD EPYC).", "r²SCAN single point with band energies, 2 runs (4 atoms, 100 k-points): 3 s (bands at 6 k-points) and 5 s (bands at 72 k-points) on 4 vCPUs (AMD EPYC).", "r²SCAN+SOC single point with band energies (4 atoms, 100 k-points, with a search for the band edges over many further k-points): 5 s on 16 vCPUs (AMD EPYC).", "Together these used 4.2 vCPU-minutes.", "Of these, the runs added for a study of the band edges with spin–orbit coupling (methods run: r²SCAN, r²SCAN+SOC) used 2.6 vCPU-minutes.", "A calculation may also rest on runs that weren't added for it."]}}